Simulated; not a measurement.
{"property": "binding of a point defect to a dislocation", "host": "Si", "host_structure": "diamond-cubic", "dislocation": "Frank partial of vacancy type", "burgers_vector": "1/3⟨111⟩, 3.14 Å long", "line": "⟨110⟩", "fault_plane": "{111}", "form": "5/7 ring, with every atom fourfold (rings as seen along the line), which in r²SCAN lies 0.07 eV/Å above the lowest form found", "defect": "interstitial Cu", "series": ["Interstitials at the Frank partial of vacancy type in Si, by defect", "Interstitial Cu at the dislocations of Si, by dislocation", "Interstitial Cu at the Frank partial of vacancy type in diamond-cubic elements, by host"], "definition": "The defect's energy in the perfect crystal less that at its best place found at the core, each over the same cell without it, so that a positive value means attraction. The defect is defined by the atoms added and removed, and may take any shape. The main value has the Fermi level at the middle of each method's own gap, and on each side the charge that HSE06 makes stable there, among those found. The cores' own bands keep their filling.", "cell": "A periodic cell of 616 atoms, 15.4 Å long along the line, has two straight dislocations of opposite sign, joined by a ribbon of intrinsic stacking fault. Each lies 16 Å from the nearest other, and the cell was strained to cancel its mean stress, except along the line. One dislocation takes the defect.", "method": "Plane-wave PAW DFT in our DFT code, at 0 K, with no vibrations or spin–orbit coupling. Every run has a cutoff of 330 eV (the middle of its fade, and below the program's default for many elements) and Gaussian smearing of 0.01 eV. r²SCAN relaxed the structures, at its own lattice. The values in HSE06 and a dielectric-dependent r²SCAN hybrid (8.5% exact exchange, which is 1/ε∞ in r²SCAN) are single points on those. Each supercell's energy follows our DFT code's search for lower electronic states, magnetic ones included. The reference is a perfect supercell of 576 atoms with the same length along the line. Forces are under 0.02 eV/Å, at the k-point (¼, ¼, ¼). Charged cells have Kumagai and Oba's correction, with r²SCAN's static permittivity (a mean of 11.7), and the two cells are aligned by the potential at the atoms farthest from the cores. A charge counts only where our own test finds its carriers bound to the defect, and not spread through the cell or along a core. A carrier that only a hybrid's own relaxation would trap is missed.", "search": "At the core the learned potential PET-MAD made 96 relaxations, from unlike hollows and other places and from random leaps. At each charge of the main search another learned potential relaxed 76 starts. In 176 more in all, the interstitial had changed places with a near atom. DFT relaxed 15 structures: the lowest of those, and at other charges its own lowest. The perfect crystal was searched likewise, with 7 in DFT.", "known_errors": "This kind of calculation missed its small check against measurements. In Si, r²SCAN binds neutral O 44% and neutral B 90% more strongly than measured, and neutral Au 53% more weakly, though measurements average over sites. A weaker check of sites, mostly against images of nitride alloys, passed with 9 of 10: in eight cases in GaN, AlN and diamond (four from one experiment) r²SCAN puts the solute on the observed side of the core, as its size alone would, and in GaN it picks the dislocation that gathers more Al, but not the one that gathers more Mg. Binding energies in other hosts, and the charge levels, are unchecked. In 15 repeats, a cell with 1.8 times the atoms changed r²SCAN's binding by 0.025 eV (3%) on average, and by up to 0.08 eV (20%) for a charged dopant in GaAs. In 5, a longer line changed it by 0.016 eV (1%) on average. In 29 random cases, two searches from different seeds, one twice as wide and neither with exchanges of atoms, gave main values within 0.05 eV in 25. For a vacancy and an interstitial in SiC they differed by 0.6 and 0.7 eV (19 and 66%). In 6 cases the energy at some charge differed by over 0.1 eV, so the other charges and the levels are less sure. On 67 bindings in 14 semiconductors, r²SCAN in VASP differed by 0.024 eV (2%) on average, and at most by 0.18 eV (43%), for Cu in InP. That leaves out five in which VASP ended in another spin state, and those in which it gave no value. In 58 tests of r²SCAN, PBEsol and RPBE on small cells, these settings gave forces within 0.5% of those at 600 eV with the default cores.", "charge": {"at_the_core": 1, "in_the_perfect_crystal": 1}, "binding_energy_eV": {"r²SCAN": 0.52, "HSE06": 0.41, "dielectric-dependent r²SCAN hybrid": 0.49}, "agreement": "All find attraction. They span 0.11 eV, or 23% of their mean size.", "by_charge": {"+3": {"r²SCAN at the core": "leaves holes in a band", "r²SCAN in the perfect crystal": "leaves holes in a band"}, "+1": {"r²SCAN at the core": "4 Si at 2.28–2.42 Å, 0.0 μB", "r²SCAN in the perfect crystal": "10 Si at 2.42–2.75 Å, 0.0 μB", "binding_eV": {"r²SCAN": 0.52, "HSE06": 0.41}}, "0": {"r²SCAN at the core": "5 Si at 2.30–2.77 Å, 1.0 μB", "r²SCAN in the perfect crystal": "10 Si at 2.42–2.74 Å, 1.0 μB", "binding_eV": {"r²SCAN": 0.83, "HSE06": 0.81}}, "−1": {"r²SCAN at the core": "4 Si at 2.30–2.37 Å, 0.0 μB", "r²SCAN in the perfect crystal": "10 Si at 2.41–2.75 Å, 0.0 μB", "binding_eV": {"r²SCAN": 1.09, "HSE06": 1.18}}, "−3": {"r²SCAN at the core": "leaves electrons in a band", "r²SCAN in the perfect crystal": "not calculated"}}, "charge_levels": {"about": "Transitions between the charges that count, in eV above the perfect crystal's valence edge, so with no shallow, hydrogen-like ones. HSE06 has only the charges that r²SCAN makes stable in or near its gap, at the core or in the crystal. The core's are given only within the window in which the clean core stays neutral, as judged by the clean array's bands and by opening a bond to trap two carriers.", "r²SCAN": {"crystal's_gap": 0.77, "in_the_perfect_crystal": {"+1/0": 0.66}, "window": [0.15, 0.54], "at_the_core": {"+1/0": 0.35}, "binding_eV_with_the_Fermi_level_at_the_window's_ends": [0.52, 0.71]}, "HSE06": {"crystal's_gap": 1.15, "in_the_perfect_crystal": {"+1/0": 1.05}, "window": [0.17, 0.92], "at_the_core": {"+1/0": 0.64, "0/−1": 0.84}, "binding_eV_with_the_Fermi_level_at_the_window's_ends": [0.41, 0.76]}}, "by_place": {"about": "r²SCAN's binding at each unlike place that it relaxed, with the charge +1 there and in the perfect crystal.", "columns": ["x from the core's middle (Å)", "y", "the clean site's volume (% over the crystal's)", "nearest atoms", "binding (eV)"], "rows": [[1.2, 1.3, 2.8, "4 Si at 2.28–2.42 Å", 0.52], [1.9, 1.3, 6.6, "8 Si at 2.40–2.88 Å", 0.51], [0.3, 2.2, -0.2, "8 Si at 2.43–2.98 Å", 0.51], [1.6, -1.0, 2.5, "5 Si at 2.29–2.64 Å", 0.47], [0.0, -2.3, 1.0, "6 Si at 2.27–2.64 Å", 0.46]]}, "structures_in_r²SCAN": {"about": "Of the main states. Atoms are given in Å from the guest, with z along the line, and at the core y normal to {111}. The crystal's nearest neighbours are 2.36 Å apart. An interstitial's clean site is the six nearest atoms of the clean cell. A Löwdin charge depends on its basis, and suits only a comparison of the two places.", "clean_core": {"period_ang": 3.85, "in_7.70_ang_of_line": {"rings_of_3_4_5_or_7_atoms": {"5": 4, "7": 6}, "atoms_without_their_four_usual_neighbours": {}}, "shortest_and_longest_bonds_ang": {"Si–Si": [2.26, 2.56]}, "least_and_greatest_bond_angle_deg": [85, 134]}, "at_the_core": {"ang_from_the_core's_middle": 1.8, "side": "away from the extra half-plane (stretched)", "clean_site's_Voronoi_volume_percent_over_the_crystal's": 2.8, "electron's_potential_energy_at_the_clean_site_over_the_far_atoms'_eV": -0.16, "nearest_atoms": "4 Si at 2.28–2.42 Å", "host_atoms_that_moved_over_0.3_bonds": 0, "Lowdin_charge_e": 0.78, "moment_added_to_the_cell_muB": 0.0, "charge_correction_eV": 0.06, "atoms": ["Cu 0.00 0.00 0.00", "Si 1.60 -1.60 0.27", "Si 1.45 1.64 0.62", "Si -2.16 -0.18 -0.90", "Si -1.46 -1.47 1.25", "Si 0.42 2.48 -1.35", "Si 0.51 -2.36 -1.77", "Si -1.89 2.13 -1.12", "Si 0.53 -2.39 2.20", "Si -1.51 -1.48 -2.69", "Si 0.42 2.52 2.60", "Si -2.04 -0.18 3.08", "Si 1.44 1.33 -3.28", "Si -1.87 2.12 2.76", "Si 1.55 -1.23 -3.58"]}, "in_the_perfect_crystal": {"nearest_atoms": "10 Si at 2.42–2.75 Å", "host_atoms_that_moved_over_0.3_bonds": 0, "Lowdin_charge_e": 0.88, "moment_added_to_the_cell_muB": 0.0, "charge_correction_eV": 0.06, "atoms": ["Cu 0.00 0.00 0.00", "Si -2.29 -0.81 0.00", "Si 1.15 -0.81 1.98", "Si 1.15 -0.81 -1.98", "Si 0.01 2.43 0.00", "Si -2.23 1.58 0.00", "Si -1.11 -1.58 -1.94", "Si -1.12 -1.58 1.94", "Si 1.13 1.58 -1.94", "Si 1.13 1.59 1.94", "Si 2.24 -1.58 0.00"]}}, "run_times": ["r²SCAN relaxation of the host alone in the dipole's cell, with a search for lower electronic states, in our DFT code (616 atoms): 462 s on 32 vCPUs (AMD EPYC).", "a search of a defect's sites and shapes, with the learned potential PET-MAD, 2 runs (576 to 616 atoms): 319 to 436 s each on 16 vCPUs (Intel Xeon).", "r²SCAN relaxation of the defect in the dipole's cell, with a search for lower electronic states, in our DFT code, 15 runs (617 atoms): 41 to 133 s each on one H100.", "relaxations with a learned potential, and not DFT, 16 runs (577 to 617 atoms): 5 to 17 s each on one shared H100.", "r²SCAN relaxation of the host after the guest has left, in the dipole's cell, with a search for lower electronic states, in our DFT code, 2 runs (616 atoms): 28 to 30 s each on one H100.", "HSE06 single point of the defect in the dipole's cell, with a search for lower electronic states, in our DFT code, 3 runs (617 atoms): 65 to 70 s each on one H100.", "HSE06 single point of the host alone in the dipole's cell, with a search for lower electronic states, in our DFT code (616 atoms): 51 s on one H200.", "r²SCAN relaxation of carriers that the clean core traps, in the dipole's cell, with a search for lower electronic states, in our DFT code, 2 runs (616 atoms): 401 to 707 s each on 32 vCPUs (AMD EPYC).", "dielectric-dependent r²SCAN hybrid single point of the defect in the dipole's cell, with a search for lower electronic states, in our DFT code (617 atoms): 76 s on one H100.", "dielectric-dependent r²SCAN hybrid single point of the host alone in the dipole's cell, with a search for lower electronic states, in our DFT code (616 atoms): 67 s on one H200.", "r²SCAN relaxation of the host alone in the perfect supercell, with a search for lower electronic states, in our DFT code (576 atoms): 321 s on 32 vCPUs (AMD EPYC).", "r²SCAN relaxation of the defect in the perfect supercell, with a search for lower electronic states, in our DFT code, 7 runs (577 atoms): 444 to 915 s each on 32 vCPUs (AMD EPYC).", "HSE06 single point of the defect in the perfect supercell, with a search for lower electronic states, in our DFT code, 2 runs (577 atoms): 55 to 62 s each on one H200.", "HSE06 single point of the host alone in the perfect supercell, with a search for lower electronic states, in our DFT code (576 atoms): 47 s on one H100.", "HSE06 single point of the defect in the perfect supercell, with a search for lower electronic states, in our DFT code (577 atoms): 107 s on one H100.", "dielectric-dependent r²SCAN hybrid single point of the defect in the perfect supercell, with a search for lower electronic states, in our DFT code (577 atoms): 69 s on one H200.", "dielectric-dependent r²SCAN hybrid single point of the host alone in the perfect supercell, with a search for lower electronic states, in our DFT code (576 atoms): 56 s on one H200."]}